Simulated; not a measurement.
{"formula": "Ga2SnGeS6", "space_group": "Fdd2", "property": "the gap, split-off energies, and Rashba and valley splittings of an insulator", "method": {"name": "a study of the band edges with spin–orbit coupling, starting from the crystal as relaxed in r²SCAN+rVV10", "program": "dft", "settings": {"functional": "r2SCAN"}, "run_in": "r²SCAN with spin–orbit coupling", "as_run": ["The DFT code calculated the crystal again in r²SCAN with spin–orbit coupling, self-consistently and with no atom moved."], "in_general": "The DFT code finds the band edges self-consistently with spin–orbit coupling, on the ground state's structure. A Rashba or other linear coefficient is half the slope at which the spins' branches part, from where time reversal joins them. In r²SCAN, split-off energies lie typically 5% under the measurements in Carrier and Wei (arXiv:cond-mat/0403409). One giant Rashba splitting matches Sakano's photoemission (arXiv:1205.3005). The gaps are too narrow. The DFT code gives the levels and spins. Our own scripts take their differences and slopes, and take the crystal field out of a split-off energy by Hopfield's model."}, "notes": ["The DFT code calculated the crystal again in r²SCAN with spin–orbit coupling, self-consistently and with no atom moved."], "values": {"band_gap_with_spin–orbit_coupling_in_r²SCAN_in_eV": 1.52, "split-off_energy_of_the_valence_edge_in_r²SCAN_in_eV": null, "spin_splitting_at_the_valence_edge_in_r²SCAN_in_meV": 0, "linear_coefficient_of_the_valence_edge's_spin_splitting_in_r²SCAN_in_eV_Å": 0.01, "share_of_Rashba's_pattern_in_the_valence_edge's_spins_in_r²SCAN_in_%": 0, "share_of_the_valence_edge's_spins_on_one_axis_in_r²SCAN_in_%": null, "overall_share_of_the_valence_edge's_spins_on_one_axis_in_r²SCAN_in_%": null, "split-off_energy_of_the_conduction_edge_in_r²SCAN_in_eV": null, "spin_splitting_at_the_conduction_edge_in_r²SCAN_in_meV": 1, "linear_coefficient_of_the_conduction_edge's_spin_splitting_in_r²SCAN_in_eV_Å": 0.01, "share_of_Rashba's_pattern_in_the_conduction_edge's_spins_in_r²SCAN_in_%": 0, "share_of_the_conduction_edge's_spins_on_one_axis_in_r²SCAN_in_%": null, "overall_share_of_the_conduction_edge's_spins_on_one_axis_in_r²SCAN_in_%": null, "valley_splitting_of_the_valence_edge_in_r²SCAN_in_meV": 0}, "structure": {"cell": {"a": 7.167, "b": 45.27, "c": 11.646}, "sites": [["Ga", "16b", 0.0075, 0.1844, 0], ["Ga", "16b", 0.0268, 0.1336, 0.2306], ["Sn", "16b", 0.04, 0.3256, 0.0976], ["Ge", "8a", 0, 0, 0.3129], ["Ge", "8a", 0, 0, 0.8022], ["S", "16b", -0.0021, 0.0397, 0.2031], ["S", "16b", 0.0135, 0.3695, 0.924], ["S", "16b", -0.0049, 0.1441, 0.8933], ["S", "16b", 0.0074, 0.2544, 0.1773], ["S", "16b", 0.0172, 0.0392, 0.6861], ["S", "16b", 0.0923, 0.1809, 0.1857]], "relaxed_in": "r²SCAN+rVV10", "starting_structure": "a calculated one from the Materials Project"}, "notes_on_the_results": {"notes": ["Band gap with the coupling: 1.52 eV, direct, at Γ, against 1.52 eV without it.", "Without the coupling, neither edge is a threefold level that lies clear of the other bands, so no split-off energy is given.", "Spins at the valence edge: the band's two branches lie within 1 meV of each other. Near Γ they have no splitting that is linear in k, or one with a coefficient under 0.05 eV Å. The fit gives about 0.006, which is too small for this tool to resolve.", "Spins at the conduction edge: the band's two branches lie within 1 meV of each other. Near Γ they have no splitting that is linear in k, or one with a coefficient under 0.05 eV Å. The fit gives about 0.013, which is too small for this tool to resolve."]}, "run_times": {"this_calculation": ["r²SCAN single point (40 atoms, 15 k-points): 49 s on 4 vCPUs (Intel Xeon).", "r²SCAN single point (40 atoms, 45 k-points): 22 s on 16 vCPUs (AMD EPYC).", "r²SCAN single point with band energies, 3 runs (40 atoms, 15 k-points): from 16 s (bands at 7 k-points) to 32 s (bands at 36 k-points) on 16 vCPUs, summing to 79 s.", "r²SCAN+SOC single point with band energies (40 atoms, 15 k-points, with a search for the band edges over many further k-points): 3.5 min on 16 vCPUs (AMD EPYC).", "Together these used 87 vCPU-minutes."]}}